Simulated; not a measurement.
{"formula": "Sr2TiTaO6", "space_group": "P-1", "property": "relaxed structure and formation energy", "method": {"name": "r²SCAN+U (U = 1.4 eV on Ti)", "program": "dft", "known_error": "On oxides and halides with a U in our tests, it missed measured formation enthalpies by 0.03 eV per atom and volumes by 1% on average. Its competing phases and elements may have used any of our builds. Put on one zero, their energies agreed within 0.13 meV per atom in nine of ten, but about one magnetic run in fifty ended in another state."}, "notes": ["A learned potential took the relaxation's first steps, and DFT finished it. No distortion of lower symmetry was looked for, except any that an order of spins or orbitals brings, so the crystal may be unstable against one.", "The values with spin–orbit coupling rest on a further run, with no atom moved and the spins started along c. All the others leave it out.", "The hull is built from a list of measured and predicted phases of these elements, in the same method. Most of those were relaxed by a learned potential and then loosely by DFT, which in a few left the potential's cell as it was.", "The energies of the metals with a U, and of O₂, F₂ and Cl₂, each have a shift that is fitted to measured formation enthalpies.", "A label such as O1 counts that element's sites, in the structure's order.", "The formation energy is relative to fcc Sr (ferromagnetic in r²SCAN, unlike the real metal; the moments lower that metal by about 8 meV per Sr atom), Ti's fitted energy, bcc Ta and O₂'s fitted energy.", "Its gap is called direct or indirect in the zone of the magnetic cell, which is twice as large as the crystal's primitive cell and folds its bands.", "In our tests on six oxides and oxyhalides of Ti or V with one d electron, the gap in r²SCAN with a U was 0.1 to 0.7 eV too narrow in three, but about 0.8 too wide in the three whose measured gaps are only 0.1 to 0.2 eV.", "r²SCAN+U can choose the wrong magnetic order, or give one to a crystal that really has none.", "A U can give moments to a compound with one d electron that really has none, as it does the metal SrVO₃, and VO₂, whose ions really pair.", "With a U, an order of the d orbitals can distort a crystal far more than it really does."], "caution": "Some of these results are doubtful; see the notes after them.", "values": {"formation_energy_eV_per_atom": -3.406, "energy_above_hull_meV_per_atom": 0, "band_gap_eV": 0.62, "gap_is_direct": false, "least_direct_gap_eV": 0.8, "density_g_per_cm3": 6.52, "volume_Å3_per_atom": 12.73, "magnetic_order": "antiferromagnetic", "kind_of_order_is_decided_in_this_method": true, "net_moment_μB_per_formula_unit": 0.0, "formation_energy_with_spin_orbit_eV_per_atom": -3.405, "band_gap_with_spin_orbit_eV": 0.57, "dimensions_of_bonding": 3, "is_polar": false, "nearest_neighbours_Å": {"Ta–O": 1.98, "Ti–O": 2.0, "Sr–O": 2.58}, "neighbours": {"Sr": "12 O at 2.58 to 3.13 Å [SrO₁₂ cuboctahedron]", "Ti": "6 O (2 at 2.00, 2 at 2.06 and 2 at 2.07 Å) [TiO₆ octahedron]", "Ta": "6 O (4 at 1.98 and 2 at 1.99 Å) [TaO₆ octahedron]", "O1": "1 Ta at 1.99 Å, 1 Ti at 2.00 Å (Ta–O–Ti 161°) and 4 Sr at 2.58 to 3.13 Å", "O2": "1 Ta at 1.98 Å, 1 Ti at 2.07 Å (Ta–O–Ti 172°) and 4 Sr at 2.68 to 2.96 Å", "O3": "1 Ta at 1.98 Å, 1 Ti at 2.06 Å (Ta–O–Ti 163°) and 4 Sr (2 at 2.59 to 2.65 and 2 at 3.00 to 3.08 Å)"}, "shortest_distances_of_other_pairs_Å": {"Sr–Ti": 3.43, "Sr–Ta": 3.44, "Sr–Sr": 3.92, "Ti–Ta": 3.93}, "lowest_mixture_of_other_formulas": [{"formula": "Sr3Ti2TaO9", "space_group": "P-3m1", "share_of_atoms": 0.75, "formation_energy_eV_per_atom": -3.42, "structure_is_by_analogy": true}, {"formula": "Sr5Ta4O15", "space_group": "P-3c1", "share_of_atoms": 0.24, "formation_energy_eV_per_atom": -3.421, "structure_is_from": "the Materials Project"}, {"formula": "Ta", "space_group": "P-42_1m", "share_of_atoms": 0.01, "formation_energy_eV_per_atom": -0.01, "lies_below_the_elements_reference": true, "structure_is_from": "the Materials Project"}], "energy_above_that_mixture_meV_per_atom": -19}, "structure": {"cell": {"a": 5.579, "b": 5.627, "c": 5.638, "alpha": 119.51, "beta": 90.93, "gamma": 118.82}, "sites": [["Sr", "2i", 0.252, 0.5034, 0.7491], ["Ti", "1a", 0, 0, 0], ["Ta", "1f", 0.5, 0, 0.5], ["O", "2i", 0.1977, 0.9722, 0.2742], ["O", "2i", 0.2652, 0.5108, 0.2784], ["O", "2i", 0.2997, 0.0144, 0.7887]], "relaxed_in": "r²SCAN+U (U = 1.4 eV on Ti)", "before_relaxation": {"source": "a calculated one from the Alexandria database", "space_group": "Fm-3m", "cell": {"a": 8.021}, "sites": [["Sr", "8c", 0.25, 0.25, 0.25], ["Ti", "4a", 0, 0, 0], ["Ta", "4b", 0.5, 0.5, 0.5], ["O", "24e", 0.2496, 0, 0]]}}, "notes_on_the_results": {"notes": ["The crystal's relaxation began in space group Fm-3m with 10 atoms in the primitive cell, and didn't keep that symmetry.", "Through its 12 O, Sr shares faces with 6 Sr, 4 Ti and 4 Ta, and corners with 12 Sr. Through its 6 O, Ti shares faces with 8 Sr, and corners with 6 Ta. Through its 6 O, Ta shares faces with 8 Sr, and corners with 6 Ti.", "Another structure of this formula, one from Alexandria in space group R-3m, lies 11 meV per atom above the crystal.", "Occupations of the d shells' natural orbitals, out of 1 for each spin, with U = 1.4 eV on Ti: Ti, majority 0.93, 0.24, 0.20, 0.12 × 2 and minority 0.22, 0.20, 0.11 × 2, 0.09.", "The electrons with a U may settle in several states, and this is the lowest that a search found in this cell. The orbitals with a U have less symmetry than the starting structure, and the atoms were free to follow."]}, "run_times": {"relaxation_and_ground_state": ["The learned potential PET-MAD, first guess at the structure, which DFT may not use (10 atoms): 16 s on 4 vCPUs (Intel Xeon).", "r²SCAN+U single point, 18 runs: from 7 s to 26 s (both of those: 10 atoms, 4×4×4 k-mesh, spin-polarised) on 4 vCPUs (AMD EPYC), summing to 5.1 min.", "r²SCAN+U single point, 7 runs (spin-polarised): from 8 s (20 atoms, 72 k-points, light settings) to 19 s (20 atoms, 80 k-points, light settings) on 16 vCPUs (AMD EPYC), summing to 91 s.", "r²SCAN+U search for the lowest filling of the orbitals, 4 runs (spin-polarised, light settings): from 24 s (20 atoms, 12 k-points) to 71 s (10 atoms, 25 k-points) on 4 vCPUs (AMD EPYC), summing to 3.6 min.", "r²SCAN+U relaxation, 11 runs: from 11 s (10 atoms, 5×5×5 k-mesh, spin-polarised, 5 steps) to 82 s (20 atoms, 72 k-points, spin-polarised, 18 steps) on 16 vCPUs (AMD EPYC), summing to 7.2 min.", "r²SCAN+U single point (10 atoms, 4×4×4 k-mesh, spin-polarised): 13 s on 4 vCPUs (AMD EPYC).", "r²SCAN+U single point with band energies, 3 runs (20 atoms, spin-polarised): from 19 s (60 k-points, bands at 13 k-points) to 46 s (150 k-points, bands at 275 k-points) on 16 vCPUs (AMD EPYC), summing to 99 s.", "r²SCAN+U+SOC single point with band energies (20 atoms, 60 k-points, bands at 13 k-points): 2.5 min on 16 vCPUs (AMD EPYC).", "Together these used 4.0 vCPU-hours."]}}